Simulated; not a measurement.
{"formula": "GdCBr", "space_group": "C2/m", "property": "orbital make-up of the electronic states", "method": {"name": "r²SCAN+rVV10, with Löwdin's projections of the states", "program": "our DFT code", "known_error": "In our tests on 61 crystals, our DFT code and VASP agreed within 0.05 eV on a centre and 1 point on a share nine times in ten, but another choice of orbitals often changes a share by 10 to 60% of itself, and typically moves a centre by 0.1 eV, or by 0.3 for an early metal's d and 0.7 for a metal's p."}, "notes": ["Our DFT code projects the states on free atoms' orbitals, made orthogonal by Löwdin's method, and our own script averages over energy, so counts and shares are approximate.", "A shell's centre is the mean energy of the middle 80% of its filled states, over all its element's atoms, and its marks are the means around their 10% and 90% points. Its count includes its share of the bonds, so a formally empty shell has one too.", "r²SCAN puts Gd's filled 4f states about 3 eV too high, and its empty ones too low.", "Energies are from the Fermi level, and states are counted down to −12 eV, or −17 for Gd 5d, C 2p and Br 4p. A shell may have gaps between its marks, so its centre is a mean and needn't be a level. Weight in a distant band can pull a mark far out, and the centre too.", "Densities of states are of both spins, and are converged to about 5%, except beside narrow peaks and in dips. Those at the Fermi level are averaged over about 0.1 eV, so beside a steep edge they take in its tail.", "The rest of the states lies in shells that aren't named, such as most elements' outer s, or in no orbital, as between the atoms. Most metals' empty p shells aren't projected on, so their neighbours' counts and shares take in part of that weight.", "The d shell of Gd is wide enough to take in part of the neighbours' states, so its weight in the filled states and at the Fermi level can be too high.", "These states are calculated without spin–orbit coupling, which would split Br 4p and Gd 4f.", "The remaining notes are on the crystal's structure and ground state.", "Without a U, r²SCAN+rVV10 can turn an insulating oxide or halide with moments into a metal."], "caution": "The crystal's structure or ground state is in some doubt; see the notes after the results.", "structure": {"cell": {"a": 7.033, "b": 3.83, "c": 9.888, "beta": 94.62}, "sites": [["Gd", "4i", 0.144, 0, 0.1496], ["C", "4i", 0.4257, 0, 0.0373], ["Br", "4i", 0.1761, 0, 0.6598]], "relaxed_in": "r²SCAN+rVV10", "starting_structure": "a calculated one from the Materials Project"}, "values": {"filled_shells": {"Gd 5d": {"electrons_per_atom": 1.9, "centre_eV": null, "lower_mark_eV": null, "upper_mark_eV": -0.6}, "Gd 4f": {"electrons_per_atom": 7.1, "centre_eV": -5.44, "lower_mark_eV": -5.6, "upper_mark_eV": -5.2}, "C 2p": {"electrons_per_atom": 3.1, "centre_eV": null, "lower_mark_eV": null, "upper_mark_eV": -2.0}, "Br 4p": {"electrons_per_atom": 5.3, "centre_eV": -4.35, "lower_mark_eV": -5.4, "upper_mark_eV": -3.5}}, "states_at_the_fermi_level_per_eV_per_atom": 0.28, "mean_states_per_eV_per_atom_in_ranges_from_the_fermi_level": {"−1.5 to 0 eV": 0.18, "−0.3 to 0 eV": 0.25, "0 to 0.3 eV": 0.24, "0 to 1.5 eV": 0.4}, "shares_at_the_fermi_level_percent": {"Gd 5d": 56, "C 2p": 28, "Gd 4f": 8, "Br 4p": 5, "the rest": 3}, "states_at_the_fermi_level_per_eV_per_atom_of_its_element": {"Gd 5d": 0.47, "Gd 4f": 0.067, "C 2p": 0.24, "Br 4p": 0.04}}, "ground_state": {"method": "r²SCAN+rVV10", "program": "our DFT code", "energy_above_hull_meV_per_atom": 0, "magnetic_order": "antiferromagnetic"}, "notes_on_the_results": {"notes": ["Part of Gd 5d lies far down, among the s bands, which pull its lower mark down to −11.7 eV, and can pull its centre too, which comes out at −4.16 eV, so neither is given as a value.", "Part of C 2p lies far down, among the s bands, which pull its lower mark down to −9.8 eV, and can pull its centre too, which comes out at −4.80 eV, so neither is given as a value.", "Within 1.5 eV of the Fermi level the density of states, per eV and atom and averaged over about 0.1 eV, is highest (2.53) at the upper end of that range. Within 1.5 eV of the Fermi level it is lowest (0.13) at the lower end of that range.", "The remaining notes are on the crystal's structure and ground state.", "r²SCAN+rVV10 can choose the wrong magnetic order in a metal."]}, "run_times": {"this_property": ["Our DFT code, r²SCAN+rVV10 single point with density of states (12 atoms, 180 k-points, 1,190-point k-mesh for the density of states, spin-polarised): 73 s on 16 vCPUs (AMD EPYC)."]}}